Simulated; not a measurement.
{"formula": "SrTl2", "space_group": "P6_3/mmc", "property": "Bader charges", "method": {"name": "r²SCAN, with Bader's analysis of the density", "program": "our DFT code", "known_error": "In our tests on over 100 crystals, our DFT code's and VASP's mean charges of an element differed by 0.01 e in the median, and by about 0.3 e at most, in perchlorates, where our DFT code's match a calculation with all the electrons."}, "notes": ["A Bader charge is not an oxidation state: in a salt it's usually smaller, and in an alloy it also counts how the atoms share the space.", "Our own script averages the atoms' charges, and gives any maximum of the density on a bond between two like atoms of a non-metal or metalloid to those atoms.", "Electrons between the atoms, as in an electride, count as an atom's unless the density has a maximum there.", "The values leave out spin–orbit coupling."], "caution": "The crystal's structure or ground state is in some doubt; see the notes after the results.", "structure": {"cell": {"a": 5.121, "c": 8.319}, "sites": [["Sr", "2b", 0, 0, 0.25], ["Tl", "4f", "1/3", "2/3", 0.0493]], "relaxed_in": "r²SCAN", "starting_structure": "a measured one from the Crystallography Open Database"}, "values": {"mean_charges_e": {"Sr": 1.36, "Tl": -0.68}, "mean_basin_volumes_Å3": {"Sr": 21.7, "Tl": 36.4}}, "ground_state": {"method": "r²SCAN", "program": "our DFT code", "energy_above_hull_meV_per_atom": 0, "magnetic_order": "none"}, "notes_on_the_results": {"notes": ["The remaining notes are on the crystal's structure and ground state.", "Learned potentials relaxed some other structures of this formula and put them higher, and DFT didn't calculate them, so one may still be lower."]}, "run_times": {"this_property": ["Our DFT code, r²SCAN single point with Bader charges (6 atoms, 600 k-points): 12 s on 4 vCPUs (AMD EPYC)."]}}